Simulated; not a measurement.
{"formula": "AgPdF5", "space_group": "Immm", "property": "plasma frequency and Fermi velocity", "method": {"name": "r²SCAN", "program": "The DFT code and BoltzTraP2 26.3.1", "known_error": "In our tests on 28 metals, its plasma frequencies missed the measured ones by 13% in the median and were mostly too high, most of all in the magnets Fe and FeSn, at 1.7 and 2.6 times the measured."}, "notes": ["BoltzTraP2 interpolated the bands from 356 irreducible k-points. The sums over the Fermi surface are at 300 K, without spin–orbit coupling. The plasma frequency is Drude's, unscreened. All electrons are taken to have one mean free path λ, which isn't calculated. Correlations that make electrons heavier are left out.", "These are the figures of the magnetic order that is given, and can change much with that order.", "The remaining notes are on the crystal's structure and ground state.", "Without a U, r²SCAN can turn an insulating oxide or halide with moments into a metal.", "r²SCAN can give a metal moments that are too large, or that the real one lacks, and can choose the wrong order."], "caution": "The crystal's structure or ground state is in some doubt; see the notes after the results.", "values": {"plasma_frequency_eV": 2.89, "rms_fermi_velocity_1e5_m_per_s": 4.37, "resistivity_times_mean_free_path_1e-16_ohm_m2": 29.6, "lowest_plasma_frequency_eV": 1.07, "highest_plasma_frequency_eV": 3.54, "resistivity_times_mean_free_path_along_best_axis_1e-16_ohm_m2": 20.6, "resistivity_times_mean_free_path_along_worst_axis_1e-16_ohm_m2": 123, "spin_polarisation_of_current_percent": -35}, "structure": {"cell": {"a": 3.987, "b": 6.517, "c": 8.118}, "sites": [["Ag", "2a", 0, 0, 0], ["Pd", "2c", 0.5, 0.5, 0], ["F", "2d", 0.5, 0, 0.5], ["F", "4h", 0, 0.2971, 0.5], ["F", "4i", 0, 0, 0.2595]], "relaxed_in": "r²SCAN", "starting_structure": "a calculated one from the Alexandria database"}, "ground_state": {"method": "r²SCAN", "program": "dft", "energy_above_hull_meV_per_atom": 22, "magnetic_order": "ferromagnetic", "kind_of_order_is_decided_in_this_method": false}, "notes_on_the_results": {"notes": ["The plasma frequency is 3.54 eV along a, 3.37 along c and 1.07 along b, with a root mean square of 2.89.", "The resistivity times λ is 20.6 × 10⁻¹⁶ Ω m² along a, 22.3 along c and 123 along b, with a harmonic mean of 29.6.", "The mean plasma frequency is 1.65 eV for the majority spin and 2.37 eV for the minority spin, which add in squares. In these sums the two spins have 0.06 and 0.19 states per eV and atom, with root-mean-square velocities of 5.04 and 4.13 × 10⁵ m/s. With one relaxation time, the current's spin polarisation is 35%, in favour of the minority spin.", "The remaining notes are on the crystal's structure and ground state.", "The magnetic order is undecided, since the lowest states are too close to rank with confidence."]}, "run_times": {"this_property": ["r²SCAN single point with band energies, 3 runs (7 atoms, 864 k-points, spin-polarised): from 10 s (bands at 120 k-points) to 21 s (bands at 320 k-points) on 16 vCPUs (AMD EPYC), summing to 48 s.", "BoltzTraP2, band interpolation and Boltzmann transport, 2 runs (7 atoms, 5 bands): 4 s (120 irreducible k-points) and 5 s (356 irreducible k-points) on 4 vCPUs (AMD EPYC).", "Together these used 13 vCPU-minutes."]}}